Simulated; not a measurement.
{"fragment": "SiH3Cl", "formula": "SiH3Cl", "covered_by": "Rh*, 32 in the cell, or 20.2 a nm²", "face": "MnP-type RhSi(011)", "about": "Part of a network of reactions for the thermal atomic layer deposition of RhSi on itself. The slab was cut from the crystal at rev-vdW-DF2's lattice (a = 5.570, b = 3.107, c = 6.393 Å), and is 7.0 Å thick, with its lowest 50% of atoms held and Si outermost. In rev-vdW-DF2 it had the lowest surface energy of 38 endings of 9 low-index faces that aren't polar, each in its smallest cell, at chemical potentials midway between those of the film's equilibria with its two neighbouring solids. In rev-vdW-DF2's tests of this slab with Cl, CO and an adatom, a finer k-mesh than the energies' moved an energy of adsorption by up to 0.02 eV (1.2%), and more held layers by 0.05 eV (3.8%), where the percentages are of those energies' mean size. The film is taken to be this form of the crystal, though it may grow in another, or be amorphous.", "method": "Plane-wave PAW DFT in our DFT code. rev-vdW-DF2 made the structures and vibrations, from starts that learned potentials proposed, and r²SCAN+rVV10, optB88-vdW and RPBE are single points on those structures. optB88-vdW is close kin to rev-vdW-DF2, so their agreement shows little. RPBE has no dispersion, so it binds large fragments too weakly, to the slab and to each other. A star marks what is adsorbed. Energies are electronic, with no zero-point energy unless they say so. PET-MAD ran with D3 dispersion. The slab is Rh48Si48, with its lowest 48 atoms held, in a cell of 1.58 nm² by 27.5 Å, with a dipole correction. Its k-mesh is 2×2 shifted for structures and 2×2 shifted for energies, which are extrapolated from a Gaussian smearing of 0.2 eV. Each energy had a search for lower electronic states. rev-vdW-DF2's also tested for a magnet, and the other methods have spin only where it found one. In a bond or a structure the slab's atoms are marked (s) and the layer's (l), and z is from the slab's highest atom under the layer alone. Atoms count as bonded within 1.22 times the sum of their covalent radii plus 0.1 Å, and hollows of different stacking aren't told apart. Wavenumbers are with the slab held still, so by the reduced mass the stretch of a bond to one of its atoms is too low, by up to about half where that atom is much the lighter. The layer is held still too, so the stretch of a heavy atom's bond to one of its light atoms can be several times too low. The layer serves as the surface. Its atoms stay near their places in the lowest arrangement found in which all touch the slab, and none of the slab's moves by over about 1.8 Å. Each energy is taken against that layer alone. Whatever the equation names is added to the whole layer. Whether such a layer would form, or last at a process's temperature, isn't tested here.", "the_layer_alone_in_rev-vdW-DF2": {"copies_by_their_bonds": {"Rh to 4 Rh and 2 Si": 8, "Rh to 1 Rh and 2 Si": 8, "Rh to 1 Si": 8, "Rh to 1 Rh and 1 Si": 8}, "contacts_of_bonding_length_between_copies": {"Rh–Rh": 96}, "it_rebuilds_the_face": "It moves atoms of the slab by up to about 0.8 Å."}, "known_errors": ["Against 9 binding energies of H, O and small molecules on Ru, Rh and Ir, derived from measurements, the mean absolute error was 0.33 eV (29% of the mean size) in rev-vdW-DF2, 0.49 (43%) in r²SCAN+rVV10, 0.33 (29%) in optB88-vdW and 0.29 (25%) in RPBE. In rev-vdW-DF2, all of them were too strong. RPBE's error is mostly that of NH₃ and two alkanes, which it binds too weakly or not at all. In rev-vdW-DF2, 7 differences between them of over 0.2 eV (0.61 on average) were 25% off, and 100% had the right sign. So rev-vdW-DF2 missed our pass mark (0.2 eV and 25%, with differences under 50% off and 85% right in sign). Trends between faces are barely tested. No measured case had a halogen, a precursor or a large ligand, or was on Mo or a compound.", "That check is of clean faces. Among spectators only two values were checked, water's binding among O on Ru and CO's barrier to burning among O on Rh (with 0.44 of a layer, against the measured 0.5), and the mean absolute error was 0.18 eV (20% of the mean size) in rev-vdW-DF2, 0.33 (37%) in r²SCAN+rVV10, 0.18 (21%) in optB88-vdW and 0.27 (30%) in RPBE. These are too few for a pass.", "A lower arrangement may exist. A fragment that is no step's reactant has seldom had such a start.", "Of 161 random states and tops on covered faces, a search twice as long from another seed found one lower by over 0.1 eV for 29 (18%), by 1.12 eV at most, and only a higher one for 25. It found one for 1 of the 2 that had none.", "In 14 random cases with no spin in the narrower cells, VASP's r²SCAN+rVV10 gave the saddles' heights over their two ends within 0.008 eV of this program's on average (1.0% of their mean size), and 0.04 eV at worst."], "search": "The learned potential PET-MAD relaxed 40 starts. The starts brought the free molecule down onto the layer, so a lower form may lie behind a barrier. Another learned potential relaxed the lowest again, with more starts. DFT relaxed 4 of the proposed structures.", "reaction": "SiH3Cl(g) → SiH3Cl*", "its_energy_eV": {"covered": {"rev-vdW-DF2": -0.67, "r²SCAN+rVV10": -0.81, "optB88-vdW": -0.71, "RPBE": -0.02, "range": "0.79 eV, 143% of their mean size (0.14 eV without RPBE)", "signs": "too near zero to tell"}}, "in_rev-vdW-DF2": {"bonded": "Cl to 1 Rh", "bonds_to_the_slab_Å": {"Cl5–Rh(l)": [2.42]}, "own_bonds_Å": {"Si1–H2": 1.49, "Si1–H3": 1.48, "Si1–H4": 1.48, "Si1–Cl5": 2.13}, "bader_charge_e": 0.06, "bader_charges_e": {"Si1": 2.65, "H2": -0.64, "H3": -0.64, "H4": -0.64, "Cl5": -0.68}, "work_function_eV": {"the_layer_alone": 5.11, "with_it": 4.65}, "wavenumbers_cm-1": "30 34 49 66 132 176 454 596 603 869 891 906 2169 2199 2215", "structure_Å": "Si1 0.00 0.00 5.42; H2 -0.08 0.09 6.90; H3 1.37 0.26 4.91; H4 -0.59 -1.26 4.90; Cl5 -1.23 1.60 4.74; Rh(l) -0.49 1.33 2.45"}, "notes": ["So that value says nothing of the layer's effect, and isn't given."], "doubts": ["Some of these results are doubtful; see the notes after them."], "notes_on_the_results": {"doubts": ["In rev-vdW-DF2 3 of 4 starts of SiH3Cl* didn't stay as they were. The lowest of those became SiH* + Cl* + 2 H*, 3.68 eV below the given state, which may be short-lived.", "On PET-MAD 40 of 40 starts of SiH3Cl* broke up, so it may split as it lands. Its state is only the lowest that stayed whole."]}, "run_times": ["a search for a fragment's layers with the learned potential PET-MAD (132 atoms): 3,037 s on 16 vCPUs (AMD EPYC).", "anneals by molecular dynamics, and relaxations with a learned potential, and not DFT (128 atoms): 124 s on one shared H100.", "relaxations with a learned potential, and not DFT, 2 runs (128 to 133 atoms): 2 to 19 s each on one shared H100.", "rev-vdW-DF2 relaxation of a slab in our DFT code, 8 runs (128 to 133 atoms): 249 to 4,568 s each on 16 vCPUs (AMD EPYC, Intel Xeon).", "rev-vdW-DF2 single point on a slab in our DFT code, with a search for lower electronic states, 4 runs (128 to 133 atoms): 83 to 1,045 s each on 16 vCPUs (AMD EPYC, Intel Xeon).", "a search for a fragment's poses with the learned potential PET-MAD (133 atoms): 447 s on 16 vCPUs (AMD EPYC).", "r²SCAN+rVV10 single point on a slab in our DFT code, with a search for lower electronic states, 2 runs (128 to 133 atoms): 228 to 312 s each on 16 vCPUs (AMD EPYC, Intel Xeon).", "optB88-vdW single point on a slab in our DFT code, with a search for lower electronic states, 2 runs (128 to 133 atoms): 60 to 146 s each on 16 vCPUs (AMD EPYC, Intel Xeon).", "RPBE single point on a slab in our DFT code, with a search for lower electronic states, 2 runs (128 to 133 atoms): 65 to 103 s each on 16 vCPUs (Intel Xeon).", "rev-vdW-DF2 force constants of an adsorbate by finite differences in our DFT code (133 atoms): 1,305 s on 16 vCPUs (Intel Xeon)."]}